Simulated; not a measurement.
{"formula": "TbIr2B2", "space_group": "Fddd", "property": "electric field gradients and quadrupole couplings", "method": {"name": "r²SCAN", "program": "our DFT code", "known_error": "These runs use's own PAW data, which differ from the ground state's."}, "notes": ["The gradients are for atoms at rest. Vzz is the tensor's principal value of largest size. A coupling is the size of eQVzz/h, for the isotope's tabulated quadrupole moment Q (Stone, IAEA, INDC(NDS)-0833, 2021).", "Spin–orbit coupling is left out, which can move the gradients at and beside Ir. In our tests it moved some heavy elements' by next to nothing, and Bi's in Bi₂Se₃ by over half.", "In our tests on five metals of lanthanides with 4f in the core, each relaxed in both codes, our DFT code's and VASP's gradients at atoms other than the lanthanide and Pt differed by up to a quarter, and small ones and their asymmetries by more.", "Any hyperfine field from the 4f moments of Tb is left out.", "The remaining notes are on the crystal's structure and ground state.", "Tb is calculated as trivalent, with its 4f electrons held in the core, so their moment and levels are left out. Its PAW file is pslibrary's, regenerated with an added f projector that was set by agreement with VASP.", "The ground state's values with spin–orbit coupling are our DFT code's without it, plus the changes that VASP finds in r²SCAN, since our DFT code can't add it with our PAW files that hold 4f electrons in the core."], "caution": "Some of these results are doubtful; see the notes after them.", "structure": {"origin_choice": 2, "cell": {"a": 5.824, "b": 9.281, "c": 10.784}, "sites": [["Tb", "8a", 0.125, 0.125, 0.125], ["Ir", "16g", 0.125, 0.125, 0.4971], ["B", "16f", 0.125, 0.4444, 0.125]], "relaxed_in": "r²SCAN", "starting_structure": "a calculated one from the Materials Project"}, "values": {"sites": {"Tb": {"Vzz_1e21_V_per_m2": null}, "Ir": {"Vzz_1e21_V_per_m2": 24.1, "asymmetry": 0.04, "Vzz_axis": "at 66° to its shortest bond (to B)", "isotope": "191Ir", "quadrupole_coupling_size_MHz": 475, "highest_NQR_line_MHz": 238}, "B": {"Vzz_1e21_V_per_m2": 1.33, "asymmetry": 0.9, "isotope": "11B", "quadrupole_coupling_size_MHz": 1.31, "highest_NQR_line_MHz": 0.737}}}, "ground_state": {"method": "r²SCAN", "program": "our DFT code", "energy_above_hull_meV_per_atom": 0, "magnetic_order_without_4f_moments": "none"}, "notes_on_the_results": {"notes": ["In 10²¹ V/m², Vzz comes out as +18.9 (asymmetry 0.02) at Tb. That isn't given as a value, since the 4f electrons are frozen as a round shell, which leaves out their own gradient.", "Among the atoms of Ir, Vzz lies along 2 different directions.", "By Löwdin's projections in our DFT code, Ir's d orbitals hold 7.84 electrons, and dxy + dx²−y² − (dxz + dyz)/2 − dz² is −0.29, with z along the axis of Vzz. These counts move charge from anions to cations, so they compare only between sites with like neighbours, and to about 0.03 electron. A positive imbalance makes Vzz more positive, but uneven p orbitals, which aren't counted, often outweigh it.", "The gradient at Ir is less sure than the known error says.", "At B, a coarser mesh of k-points may change the gradient by up to a quarter, or by 0.04 × 10²¹ V/m² where it is small.", "Where the asymmetry is near 1, Vzz's sign and axis say little."]}, "run_times": {"this_property": ["Our DFT code, r²SCAN single point with electric field gradients (10 atoms, 2,880 k-points): 90 s on 4 vCPUs (Intel Xeon).", "Our DFT code, r²SCAN single point with electric field gradients on a coarser k-mesh as a check (10 atoms, 1,372 k-points): 92 s on 4 vCPUs (Intel Xeon).", "Our DFT code, r²SCAN single point (10 atoms, 9×9×9 k-mesh): 26 s on 4 vCPUs (AMD EPYC).", "Together these used 14 vCPU-minutes."]}}